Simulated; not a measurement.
{"formula": "La2IrAl8", "space_group": "P4/mmm", "property": "electric field gradients and quadrupole couplings", "method": {"name": "r²SCAN", "program": "dft", "known_error": "In our tests on 74 crystals, 83 quadrupole couplings of various elements lay typically 10% from the measured ones, and within 25% four times in five, though small ones can be far off."}, "notes": ["Spin–orbit coupling is left out, which can move the gradients at and beside Ir. In our tests it moved some heavy elements' by next to nothing, and Bi's in Bi₂Se₃ by over half."], "caution": "Some of these results are doubtful; see the notes after them.", "structure": {"cell": {"a": 4.386, "c": 11.588}, "sites": [["La", "2g", 0, 0, 0.3053], ["Ir", "1a", 0, 0, 0], ["Al", "2e", 0, 0.5, 0.5], ["Al", "2h", 0.5, 0.5, 0.2987], ["Al", "4i", 0, 0.5, 0.1145]], "relaxed_in": "r²SCAN", "starting_structure": "a guess, made by putting other elements into another crystal's structure, and relaxing or resizing it with learned potentials"}, "values": {"sites": null}, "ground_state": {"method": "r²SCAN", "program": "dft", "energy_above_hull_meV_per_atom": 115, "magnetic_order": "none"}, "notes_on_the_results": {"notes": ["The gradients are for atoms at rest. Vzz is the tensor's principal value of largest size, in 10²¹ V/m², and η its asymmetry. C_Q is the size of eQVzz/h, for ¹⁹¹Ir, which has spin 3/2 and Q = +816 mb (Stone, IAEA, INDC(NDS)-0833, 2021). A site's number counts its element's sites in the structure's order. None is given as a value, since a gradient at Ir didn't settle.", "The gradient at Ir didn't settle, since its Vzz of about −2.80 changes by 0.84 on a coarser mesh of k-points.", "Vzz at other sites: La +0.81, Al1 +2.29, Al2 +1.79, Al3 +4.78.", "At another element's site that isn't called unsure, a coarser mesh of k-points may change the gradient by up to a quarter, or by 0.04 × 10²¹ V/m² where it is small."]}, "run_times": {"this_property": ["r²SCAN single point with electric field gradients (11 atoms, 800 k-points, 800 eV cutoff): 67 s on 16 vCPUs (Intel Xeon).", "r²SCAN single point with electric field gradients (11 atoms, 384 k-points, 800 eV cutoff): 77 s on 4 vCPUs (Intel Xeon).", "Together these used 23 vCPU-minutes."]}}